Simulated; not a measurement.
{"formula": "Ba2Pd3P3", "space_group": "Immm", "property": "relaxed structure and formation energy", "method": {"name": "r²SCAN", "program": "dft", "known_error": "On compounds other than oxides and halides in our tests, it missed measured formation enthalpies by 0.06 eV per atom and volumes by 1.6% on average. Its competing phases and elements may have used any of our builds. Put on one zero, their energies agreed within 0.13 meV per atom in nine of ten, but about one magnetic run in fifty ended in another state."}, "notes": ["A learned potential took the relaxation's first steps, and DFT finished it. No distortion of lower symmetry was looked for, except any that an order of spins or orbitals brings, so the crystal may be unstable against one.", "The hull is built from a list of measured and predicted phases of these elements, in the same method. Most of those were relaxed by a learned potential and then loosely by DFT, which in a few left the potential's cell as it was.", "In our tests the cohesive energies of 22 transition metals missed by 0.4 eV per atom on average, and a compound carries its elements' errors in proportion.", "The states at the Fermi level are averaged over about 0.1 eV.", "A label such as Ba1 counts that element's sites, in the structure's order.", "The formation energy is relative to bcc Ba, fcc Pd (ferromagnetic in r²SCAN, unlike the real metal; the moments lower that metal by about 10 meV per Pd atom) and black P (measured enthalpies usually start from red P or else from white P, which lies higher).", "Our list of phases has no other structure of this formula, so none was compared."], "structure": {"cell": {"a": 4.315, "b": 4.447, "c": 34.651}, "sites": [["Ba", "4i", 0, 0, 0.177], ["Ba", "4j", 0.5, 0, 0.0735], ["Pd", "2a", 0, 0, 0], ["Pd", "2c", 0.5, 0.5, 0], ["Pd", "4j", 0.5, 0, 0.2508], ["Pd", "4j", 0.5, 0, 0.3907], ["P", "4i", 0, 0, 0.2868], ["P", "4i", 0, 0, 0.353], ["P", "4j", 0.5, 0, 0.462]], "relaxed_in": "r²SCAN", "before_relaxation": {"source": "a calculated one, made by putting other elements into a structure from the Materials Project or the Crystallography Open Database and relaxing it with the learned potential PET-OMat", "space_group": "Immm", "cell": {"a": 4.31, "b": 4.464, "c": 35.132}, "sites": [["Ba", "4i", 0, 0, 0.1775], ["Ba", "4j", 0.5, 0, 0.0738], ["Pd", "2a", 0, 0, 0], ["Pd", "2c", 0.5, 0.5, 0], ["Pd", "4j", 0.5, 0, 0.2513], ["Pd", "4j", 0.5, 0, 0.3911], ["P", "4i", 0, 0, 0.2865], ["P", "4i", 0, 0, 0.3534], ["P", "4j", 0.5, 0, 0.4617]]}}, "values": {"formation_energy_eV_per_atom": -0.944, "energy_above_hull_meV_per_atom": 35, "cohesive_energy_eV_per_atom": 4.26, "band_gap_eV": 0.0, "states_at_fermi_level_per_eV_per_atom": 0.32, "unenhanced_sommerfeld_coefficient_mJ_per_K2_per_mol_of_atoms": 0.74, "density_g_per_cm3": 6.86, "volume_Å3_per_atom": 20.78, "magnetic_order": "none", "dimensions_of_bonding": 3, "is_polar": false, "nearest_neighbours_Å": {"P–P": 2.3, "Pd–P": 2.47, "Ba–Pd": 3.23, "Ba–P": 3.27}, "neighbours": {"Ba1": "6 Pd (2 at 3.23, 2 at 3.34 and 2 at 3.35 Å) and 8 P (4 at 3.27 and 4 at 3.34 Å) [1 more P at 3.80 Å]", "Ba2": "6 P (4 at 3.33 and 2 at 3.38 Å) and 8 Pd (6 at 3.34 and 2 at 3.38 Å) [BaP₆ trigonal prism]", "Pd1": "4 P at 2.58 Å, 4 Pd at 3.10 Å and 4 Ba at 3.34 Å", "Pd2": "4 P at 2.53 Å and 4 Pd at 3.10 Å", "Pd3": "4 P (2 at 2.49 and 2 at 2.58 Å), 4 Pd at 3.10 Å and 4 Ba (2 at 3.34 and 2 at 3.35 Å) [PdP₄ tetrahedron, angles 105 to 120°]", "Pd4": "3 P (1 at 2.47 and 2 at 2.52 Å) and 2 Ba at 3.23 Å [PdP₃ trigonal plane]", "P1": "1 P at 2.30 Å, 4 Pd (2 at 2.49 and 2 at 2.58 Å) and 4 Ba at 3.34 Å", "P2": "1 P at 2.30 Å, 2 Pd at 2.52 Å and 6 Ba (4 at 3.27 and 2 at 3.38 Å)", "P3": "5 Pd (1 at 2.47, 2 at 2.53 and 2 at 2.58 Å), 1 P at 2.64 Å and 4 Ba at 3.33 Å"}, "lowest_mixture_of_other_formulas": [{"formula": "BaPd2P2", "space_group": "P4/mmm", "share_of_atoms": 0.625, "formation_energy_eV_per_atom": -0.903, "structure_is_from": "the Materials Project"}, {"formula": "BaPdP", "space_group": "P2_1/c", "share_of_atoms": 0.375, "formation_energy_eV_per_atom": -1.107, "structure_is_from": "the Materials Project"}], "energy_above_that_mixture_meV_per_atom": 35}, "notes_on_the_results": {"notes": ["Through its 8 P, Ba1 shares faces with 4 Ba, edges with 6 Ba and 6 Pd, and corners with 4 Ba and 12 Pd. Through its 6 P, Ba2 shares faces with 2 Ba, edges with 4 Ba and 8 Pd, and corners with 8 Ba (Ba–P–Ba 133 to 137°) and 8 Pd. Through their 4 P, Pd1 and Pd2 each share edges with 4 Ba and 6 Pd, and corners with 8 Ba and 4 Pd (Pd–P–Pd 121°). Through its 4 P, Pd3 shares edges with 4 Ba and 4 Pd, and corners with 8 Ba and 4 Pd (Pd–P–Pd 119 to 120°). Through its 3 P, Pd4 shares edges with 6 Ba, and corners with 4 Ba and 6 Pd (Pd–P–Pd 118 to 121°).", "The relaxed crystal is itself among the listed phases, one built by analogy with a form of Sr₂Pd₃P₃.", "No lower state came from starting with parallel or opposed spins."]}, "run_times": {"relaxation_and_ground_state": ["The learned potential PET-MAD, first guess at the structure, which DFT may not use (16 atoms): 12 s on 4 vCPUs (Intel Xeon).", "r²SCAN single point, 8 runs: from 17 s (16 atoms, 120 k-points, light settings) to 1.7 min (32 atoms, 60 k-points, spin-polarised, light settings) on 4 vCPUs, summing to 5.3 min.", "r²SCAN single point, 5 runs (light settings): from 11 s (16 atoms, 120 k-points, spin-polarised) to 51 s (32 atoms, 120 k-points, spin-polarised) on 16 vCPUs, summing to 2.3 min.", "r²SCAN single point (32 atoms, 64 k-points, spin-polarised, light settings): 4 s on one H100 GPU.", "r²SCAN relaxation (16 atoms, 144 k-points, 6 steps): 5 s on one H100 GPU.", "r²SCAN single point with band energies (16 atoms, 160 k-points, bands at 156 k-points): 26 s on 16 vCPUs (AMD EPYC).", "Together these used 66 vCPU-minutes and 9 s of an H100."]}}